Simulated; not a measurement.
{"formula": "RhSbP", "space_group": "P2_1/c", "property": "point defect", "of": {"defect": "Se on P's site"}, "method": {"name": "DD-RSH-CAM supercell at one k-point, with the atoms held where r²SCAN left them after a search in PBEsol, and corrected for its size", "program": "VASP 6.6.1, with our DFT code for the band gap and the permittivities, and pydefect 0.10.1 for the correction", "known_error": "Seventeen donors' levels were 0.19 eV from measured ones on average, but the six deeper than 0.1 eV were 0.4 off and the worst 1.7."}, "notes": ["Charges from +1 to −1 were calculated, in a supercell of 72 atoms whose images lie 11.5 Å apart. There, at one mean-value k-point, away from Γ, VASP relaxed ten defect structures with PBEsol, and then, with r²SCAN, the best at each charge that the defect held. A relaxation stops, often at its first step in the second functional, once it is predicted to gain under 4 meV more in the first or 8 meV in the second, and that gain is counted. One that runs out of steps may have up to 50 meV left. The size correction (after Kumagai and Oba) uses a static permittivity of 30 to 32 by axis.", "Only the nearest neighbours are listed, so longer bonds may be left out."], "caution": "Some of these results are doubtful; see the notes after them.", "values": {"host_band_gap_eV": 0.46, "stable_charges": [1, 0], "further_charges_may_be_stable": true, "transition_levels": [{"charges": "+1/0", "above_valence_band_eV": null, "below_conduction_band_eV": null}]}, "structure": {"cell": {"a": 6.239, "b": 6.199, "c": 6.256, "beta": 113.52}, "sites": [["Rh", "4e", 0.2058, 0.0158, 0.2032], ["Sb", "4e", 0.3421, 0.6237, 0.1402], ["P", "4e", 0.1488, 0.1364, 0.8273]], "relaxed_in": "r²SCAN", "starting_structure": "a calculated one from the Alexandria database"}, "ground_state": {"method": "r²SCAN", "program": "our DFT code", "energy_above_hull_meV_per_atom": 0, "magnetic_order": "none"}, "notes_on_the_results": {"notes": ["VASP then ran DD-RSH-CAM on two of the defect's structures and on the perfect cell, with the atoms held. Those are the states that were stable in r²SCAN or might become so, and the hybrid hasn't tested any other charge. The valence-band top is the perfect cell's highest level, moved by r²SCAN's step from its k-point to the true top, and the gap of 0.5 eV is DD-RSH-CAM's by our DFT code. These values leave out spin–orbit coupling, which narrows the ground state's gap by 0.04 eV. DD-RSH-CAM's share of exact exchange falls from 100% at short range to 4% at long range, which is the inverse of the crystal's electronic permittivity, and is half way between at 0.3 Å. Where a band edge is made of d levels whose shell isn't full, DD-RSH-CAM's gap can be far too wide: by 1 to 3 eV in the monoxides from MnO to NiO (Liu et al., 2020, J. Phys.: Condens. Matter 32, 015502). In our tests it is 0.7 eV too wide in TiO₂, whose shell is empty, and in LiCoO₂, whose cobalt has no moment, it is 6.5 eV where HSE06 gives 4.2.", "A carrier that is widely spread in r²SCAN isn't shown to be localised in the hybrid. In so small a cell its exchange with itself and the size correction then make its level too deep, so that isn't settled.", "As the Fermi level rises through the gap, the defect's charge goes from +1 to 0. (+1/0) isn't settled, and came out 0.35 eV above the valence-band top and 0.12 eV below the conduction-band bottom. No negative state was found to be stable in the gap.", "Counting from the valence-band top, the study from r²SCAN's energies, in HSE06's gap of 0.7 eV, has (+1/0) at 0.61 eV. That puts (+1/0) 0.12 eV below HSE06's conduction-band bottom.", "At a charge of +1, it has 3 Rh at 2.42 to 2.45 Å and 1 Sb at 2.64 Å, where P had 3 Rh at 2.35 Å and 1 Sb at 2.56 Å. At a charge of 0, with one unpaired electron and 42% of the atoms' spin on three Rh and one Se, it has 3 Rh at 2.46 Å and 1 Sb at 2.63 Å, where P had 3 Rh at 2.35 Å and 1 Sb at 2.56 Å.", "This method has missed carriers that trap themselves on low-spin Co in its oxides, so it may miss one on Rh here, and a level near a band edge may in truth be deeper. At a charge of −1 the extra electrons spread widely from each of the search's usual starting structures that settled in PBEsol, whose conduction band lies too low. So four distorted starting structures were relaxed again at a k-point where that band lies 0.22 eV higher. None gave a settled structure with those electrons localised in the gap. A DX centre isn't ruled out.", "The remaining notes are on the crystal's structure and ground state.", "Without spin–orbit coupling, a narrow gap in r²SCAN of a compound of Sb, Te, Hg or Tl can be too wide as well as too narrow."]}, "run_times": {"this_property": ["Our DFT code, r²SCAN DFPT permittivity and Born charges with their ground state (12 atoms, 180 k-points, 900-point k-mesh for the density and further k-points of its own for the field's response): 2.2 min on 16 vCPUs (AMD EPYC).", "Our DFT code, RPA@r²SCAN dielectric matrix at one q-point with its ground state (12 atoms, 4 k-points, 926 empty bands, 150 eV screening cutoff): 27 s on 16 vCPUs (AMD EPYC).", "Our DFT code, DD-RSH-CAM single point (12 atoms, 72 k-points): 1.9 min on 16 vCPUs (AMD EPYC).", "Our DFT code, DD-RSH-CAM's screened stand-in single point with band energies (12 atoms, 72 k-points, bands at 8 k-points): 3.5 min on 16 vCPUs (AMD EPYC).", "Our DFT code, r²SCAN single point (12 atoms, 48 k-points): 12 s on 4 vCPUs (AMD EPYC).", "Our DFT code, HSE06 single point with band energies (12 atoms, 72 k-points, bands at 8 k-points): 3.5 min on 16 vCPUs (AMD EPYC).", "Our DFT code, r²SCAN single point with band energies (12 atoms, 96 k-points, bands at 4 k-points): 10 s on 4 vCPUs (AMD EPYC).", "Our DFT code, r²SCAN DFPT Γ-point phonons, permittivity and Born charges with their ground state (12 atoms, 180 k-points, 900-point k-mesh for the density and further k-points of its own for the field's response): 3.4 min on 16 vCPUs (AMD EPYC).", "pydefect, finite-size charge corrections, 11 runs: 2 to 3 s each on 4 vCPUs (AMD EPYC), summing to 25 s.", "Its runs, timed or not, include those on the perfect crystal, and the semilocal search for the defect's structures."]}}